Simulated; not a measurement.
{"formula": "BaC6", "space_group": "P6_3/mmc", "property": "plasma frequency and Fermi velocity", "method": {"name": "r²SCAN", "program": "The DFT code and BoltzTraP2 26.3.1", "known_error": "In our tests on 28 metals, its plasma frequencies missed the measured ones by 13% in the median and were mostly too high, most of all in the magnets Fe and FeSn, at 1.7 and 2.6 times the measured."}, "notes": ["BoltzTraP2 interpolated the bands from 108 irreducible k-points. The sums over the Fermi surface are at 300 K, without spin–orbit coupling. The plasma frequency is Drude's, unscreened. All electrons are taken to have one mean free path λ, which isn't calculated. Correlations that make electrons heavier are left out."], "structure": {"cell": {"a": 4.316, "c": 10.603}, "sites": [["Ba", "2c", "1/3", "2/3", 0.25], ["C", "12i", 0.3335, 0, 0]], "relaxed_in": "r²SCAN", "starting_structure": "a calculated one from the Materials Project"}, "values": {"plasma_frequency_eV": 5.74, "rms_fermi_velocity_1e5_m_per_s": 8.45, "resistivity_times_mean_free_path_1e-16_ohm_m2": 13.0, "lowest_plasma_frequency_eV": 3.14, "highest_plasma_frequency_eV": 6.68, "resistivity_times_mean_free_path_along_best_axis_1e-16_ohm_m2": 9.72, "resistivity_times_mean_free_path_along_worst_axis_1e-16_ohm_m2": 40.5}, "ground_state": {"method": "r²SCAN", "program": "dft", "energy_above_hull_meV_per_atom": 0, "magnetic_order": "none"}, "notes_on_the_results": {"notes": ["The plasma frequency is 6.68 eV in the ab plane and 3.14 along c, with a root mean square of 5.74. On their own k-mesh, these sums have 0.22 states per eV and atom at the Fermi level.", "The resistivity times λ is 9.72 × 10⁻¹⁶ Ω m² in the ab plane and 40.5 along c, with a harmonic mean of 13.0."]}, "run_times": {"this_property": ["r²SCAN single point with band energies (14 atoms, 324 k-points, bands at 48 k-points): 15 s on 4 vCPUs (AMD EPYC).", "r²SCAN single point with band energies, 2 runs (14 atoms, 324 k-points): 10 s (bands at 108 k-points) and 18 s (bands at 320 k-points) on 16 vCPUs (AMD EPYC).", "BoltzTraP2, band interpolation and Boltzmann transport, 2 runs (14 atoms, 6 bands): 11 s (108 irreducible k-points) and 13 s (48 irreducible k-points) on 4 vCPUs (Intel Xeon).", "Together these used 10 vCPU-minutes."]}}